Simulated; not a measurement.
{"formula": "Tb3Fe5O12", "space_group": "Ia-3d", "property": "the elastic constants, and the bulk, shear and Young's moduli, in a hybrid", "method": {"name": "small strains in a hybrid, starting from the crystal as relaxed in PBE0", "program": "dft", "run_in": "PBE0", "as_run": ["The DFT code strained the relaxed crystal in PBE0. Its stresses aren't corrected for its coarse k-mesh, since r²SCAN may not hold this insulator's state."], "in_general": "The crystal is strained slightly along each independent direction, in the hybrid that relaxed it and its own magnetic order. Each cell's atoms are relaxed on a coarse k-mesh, and r²SCAN's change of stress on a fine one corrects for that, except in a magnetic or correlated insulator, or where a strain nearly closes r²SCAN's gap. The moduli are Hill's means at 0 K. The DFT code relaxes the crystal and each strained cell's atoms, and gives the stresses. Our own scripts combine them and fit the constants.", "caveats": ["Our PAW files hold the 4f electrons of Tb in the core, as those of a trivalent ion, so its 4f moments and levels are left out unless a method treats that shell by name."]}, "notes": ["The DFT code strained the relaxed crystal in PBE0. Its stresses aren't corrected for its coarse k-mesh, since r²SCAN may not hold this insulator's state."], "structure": {"cell": {"a": 12.394}, "sites": [["Tb", "24c", 0.125, 0, 0.25], ["Fe", "16a", 0, 0, 0], ["Fe", "24d", 0.375, 0, 0.25], ["O", "96h", 0.0273, 0.056, 0.6506]], "relaxed_in": "PBE0", "starting_structure": "a measured one from the Crystallography Open Database"}, "values": {"bulk_modulus_in_GPa": 168, "shear_modulus_in_GPa": 80, "Young's_modulus_in_GPa": 207}, "notes_on_the_results": {"notes": ["Elastic constants in GPa (atoms relaxed under strains of about 1%): C₁₁ = 276, C₁₂ = 114, C₄₄ = 78.9.", "A polycrystal, by Hill's mean: bulk modulus 168 GPa, shear modulus 79.8 GPa, Young's modulus 207 GPa, Poisson's ratio 0.29."]}, "run_times": {"this_calculation": ["PBE0 relaxation in a fixed cell for the elastic constants, 3 runs (80 atoms, 2 k-points, spin-polarised): from 11 min (2 steps) to 40 min (6 steps) on 32 vCPUs, summing to 71 min."]}}